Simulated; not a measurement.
{"material": "amorphous Zn₅₄Ge₂₆W₂₀ oxide", "nominal_atomic_percent": {"Ge": 9.77, "O": 62.41, "W": 7.52, "Zn": 20.3}, "how_its_cells_were_made": "The learned potential PET-MAD-S 1.6 cooled 6 melts of about 99 atoms (starting temperature 3000 to 4000 K) at 66 to 87 K/ps, with its pressure corrected to DFT's, to 45% of their starting temperature, and then to 300 K in a few ps. VASP, in r²SCAN+rVV10 without spin, then relaxed each glass's atoms and volume at 0 K. Springs kept the hot anions from pairing. So fast a quench leaves more disorder than a real glass has, and the composition may really crystallise or unmix.", "cell": "Number 3 of 6. One cell's values scatter about the glass's.", "atoms_in_the_cell": {"Ge": 10, "O": 61, "W": 7, "Zn": 20}, "structure": {"method": "A learned potential's quench, last relaxed in r²SCAN+rVV10 by our DFT code.", "cubic_cell_side_angstrom": 11.044, "positions_angstrom": {"Ge": [[2.32, 8.69, 1.17], [5.62, 10.59, 7.13], [9.98, 3.95, 1.11], [9.57, 8.29, 3.19], [1.06, 5.01, 6.1], [4.73, 9.51, 4.53], [6.1, 6.85, 4.12], [7.73, 3.55, 10.1], [7.32, 6.46, 9.87], [3.65, 4.92, 3.1]], "O": [[1.86, 1.5, 10.57], [6.29, 7.62, 10.7], [1.24, 10.78, 5.54], [7.71, 10.49, 10.56], [4.05, 0.93, 9.18], [6.19, 3.24, 2.51], [4.07, 1.85, 1.03], [3.68, 7.17, 7.68], [3.46, 8.66, 5.29], [0.4, 3.66, 5.17], [5.7, 8.43, 3.42], [8.55, 10.91, 5.48], [10.43, 5.5, 0.52], [7.85, 2.06, 4.0], [8.05, 10.8, 2.36], [1.92, 1.98, 7.16], [3.04, 8.62, 10.01], [10.16, 1.06, 7.29], [0.39, 3.19, 1.66], [10.35, 1.35, 3.66], [1.21, 7.5, 0.54], [7.25, 5.04, 10.95], [7.67, 8.52, 7.56], [5.31, 3.37, 7.12], [6.61, 0.82, 7.77], [9.09, 4.1, 2.68], [8.25, 3.75, 8.44], [0.93, 6.87, 8.9], [2.05, 5.62, 3.1], [10.08, 8.62, 6.3], [9.05, 2.92, 0.04], [7.16, 4.24, 5.23], [0.21, 4.48, 7.58], [4.42, 4.97, 1.53], [6.22, 2.69, 10.27], [10.66, 6.97, 3.22], [4.1, 0.29, 6.49], [9.01, 6.63, 9.46], [6.09, 9.92, 5.59], [10.21, 9.87, 3.66], [3.45, 5.86, 10.18], [1.78, 1.22, 2.9], [10.09, 9.15, 10.36], [10.24, 0.31, 0.87], [6.42, 6.02, 8.43], [6.47, 7.02, 5.81], [3.91, 8.02, 1.48], [4.47, 10.77, 3.33], [8.25, 7.97, 4.33], [8.9, 8.48, 1.56], [1.76, 8.93, 2.87], [1.79, 10.39, 8.27], [1.13, 6.72, 5.74], [2.32, 10.41, 0.73], [2.8, 4.86, 6.27], [7.01, 5.78, 3.07], [4.52, 5.98, 4.27], [3.69, 3.31, 3.87], [5.27, 9.38, 8.31], [8.95, 6.08, 6.6], [4.91, 10.48, 0.21]], "W": [[8.8, 0.52, 3.8], [8.52, 7.76, 6.23], [2.68, 7.13, 9.19], [7.46, 3.96, 3.5], [3.43, 0.66, 10.84], [9.13, 10.03, 0.49], [2.3, 0.28, 6.93]], "Zn": [[1.37, 7.46, 4.01], [5.28, 3.41, 0.77], [0.8, 1.34, 1.11], [3.23, 6.78, 5.82], [10.66, 7.26, 10.35], [10.44, 10.47, 6.26], [9.69, 5.27, 8.25], [4.05, 3.52, 5.81], [6.81, 4.58, 7.15], [0.03, 2.65, 6.96], [3.69, 1.5, 3.0], [4.71, 6.61, 0.46], [0.76, 2.78, 3.56], [6.08, 9.53, 10.06], [1.06, 10.6, 3.5], [0.73, 6.06, 1.77], [5.09, 9.56, 1.83], [8.35, 1.03, 7.27], [5.65, 7.59, 7.57], [5.34, 2.23, 8.58]]}}, "density": {"method": "The volume that VASP's r²SCAN+rVV10 gave after the learned potential's quench.", "known_error": "It was 4% from the measured density (root mean square) in 45 oxide glasses and dense films.", "g_per_cm3": 5.3}, "thermal_conductivity": {"method": "Calculated by the harmonic theory of Allen and Feldman, in r²SCAN+rVV10 without spin, by our plane-wave PAW DFT code. That relaxed the cell's atoms again at its volume, to 0.003 eV/Å, and found its force constants by perturbation theory, at 500 eV and Γ. They were interpolated to 4×4×4 wavevectors, with the long-ranged forces of the Born charges. A mode's diffusivity sums its couplings to the others by the heat flux, and we gave that sum's delta function a Gaussian's standard deviation of 1 meV, which is four spacings of the lower half of the modes. The modes have Bose–Einstein statistics, and the structure is frozen at every temperature. Anharmonicity, the long free paths of sound waves, any electrons' heat and a film's interfaces are left out.", "known_error": "It usually reads low, and it failed its check on films. For about 55 bulk oxide glasses at room temperature, it gave a median 0.8 of the measured value, and 0.65 to 1.1 for eight in ten. About a quarter of those were measured as diffusivities, which we multiplied by our own heat capacities. For 19 oxide and nitride films the median was 0.8 too, but that range was 0.5 to 1.6, and it predicted the changes between one laboratory's films no better than assuming none. In–Zn and In–Ga–Zn oxides read 0.45 to 0.75, and no oxide of Hf or Zr could be checked. Other temperatures are nearly unchecked, and the cold values can be much lower still, as Si₃N₄'s was at 100 K.", "at_300_k_w_per_m_k": 0.568, "along_x_y_and_z_at_300_k_w_per_m_k": [0.582, 0.6, 0.523], "by_temperature_w_per_m_k": {"100 K": 0.366, "150 K": 0.453, "200 K": 0.506, "250 K": 0.542, "300 K": 0.568, "400 K": 0.602, "500 K": 0.622, "600 K": 0.635}}, "dielectric_response": {"method": "Perturbation theory in r²SCAN+rVV10 by our DFT code, on a shifted 2×2×2 mesh, with the ions' part from the harmonic modes at Γ. One soft mode can dominate that part in a cell.", "known_error": "These weren't themselves checked against measurements. In 356 oxide cells both constants were a median 2% above those of a method in VASP, whose static constant erred by about 25% against measured oxides. That one was 1.6 to 1.8 times too high for five of nine films with much La or Zr, and only 0.4 to 0.6 of the four highest measured constants, those of Nb₂O₅, SrTa₂O₆, LaLuO₃ and a bismuth borate.", "electronic_dielectric_constant": 3.43, "static_dielectric_constant": 10.6, "mean_born_charges_e": {"Ge": 3.36, "O": -1.81, "W": 4.76, "Zn": 2.19}}, "run_times": ["r²SCAN+rVV10 relaxation, perturbation theory with a field and Allen–Feldman sums in our DFT code (98 atoms): 589 s on 16 vCPUs (AMD EPYC)."]}